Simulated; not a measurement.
{"formula": "Cs2PdAs", "space_group": "Cmcm", "property": "band gap", "method": {"name": "HSE06, without phonons or spin–orbit coupling", "program": "dft", "known_error": "In our tests HSE06 closed several narrow gaps, of up to 0.3 eV, and an optical one of 0.75 eV. A zero can also be false where the real crystal has a lower symmetry."}, "notes": ["The remaining notes are on the crystal's structure and ground state.", "r²SCAN+rVV10 can give a metal moments that are too large, or that the real one lacks, and can choose the wrong order."], "caution": "The crystal's structure or ground state is in some doubt; see the notes after the results.", "structure": {"cell": {"a": 10.953, "b": 8.066, "c": 6.029}, "sites": [["Cs", "8g", 0.1701, 0.3458, 0.25], ["Pd", "4a", 0, 0, 0], ["As", "4c", 0, 0.7622, 0.25]], "relaxed_in": "r²SCAN+rVV10", "starting_structure": "a calculated one, made by putting other elements into a structure from the Materials Project or the Crystallography Open Database and relaxing it with the learned potential PET-OMat"}, "values": {"band_gap_eV": 0.0, "sizes_of_the_largest_moments_within_atomic_spheres_μB": {"Pd": 0.19, "As": 0.14}}, "ground_state": {"method": "r²SCAN+rVV10", "program": "dft", "energy_above_hull_meV_per_atom": 0, "band_gap_eV": 0.0, "magnetic_order": "ferromagnetic", "kind_of_order_is_decided_in_this_method": false}, "notes_on_the_results": {"notes": ["Neither spin has a gap at the Fermi level in HSE06.", "The remaining notes are on the crystal's structure and ground state.", "The magnetic order is undecided, since a rougher run with opposed spins, which are slight within the atomic spheres, ended near or below parallel spins and wasn't followed up."]}, "run_times": {"this_property": ["HSE06 single point with band energies (8 atoms, 75 k-points, bands at 11 k-points, spin-polarised): 91 s on 16 vCPUs (Intel Xeon)."]}}